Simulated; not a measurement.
{"formula": "PaPuO6", "space_group": "I4/m", "property": "electric field gradients and quadrupole couplings", "method": {"name": "r²SCAN", "program": "dft", "known_error": "In our tests on 74 crystals, none a known magnet or with a U, 83 quadrupole couplings lay typically 10% from the measured ones, but small ones can be far off, and in four salts with nearly degenerate d orbitals Fe's Mössbauer splittings were mostly 1.6 to 3 times too large."}, "notes": ["The gradients are for atoms at rest. Vzz is the tensor's principal value of largest size. A coupling is the size of eQVzz/h, for the isotope's tabulated quadrupole moment Q (Stone, IAEA, INDC(NDS)-0833, 2021). A site's number counts its element's sites in the structure's order.", "Spin–orbit coupling is left out, which can move the gradients at and beside Pa and Pu. In our tests it moved some heavy elements' by next to nothing, and Bi's in Bi₂Se₃ by over half.", "The gradients are those of the magnetic state, whose order, uneven filling of the orbitals or slight distortion can give a site a gradient or an asymmetry that the structure's symmetry forbids. Where it makes a site's atoms differ, the largest is given. An NQR line leaves out the hyperfine field of that order, which would split it.", "The remaining notes are on the crystal's structure and ground state.", "Few compounds of Pa have been made, so a missing competing phase is likelier than usual.", "A partly filled 5f shell has several states in r²SCAN, and a calculation can end in one that is up to 0.1 eV per atom above the lowest, with another gap and another ranking of the magnetic orders.", "r²SCAN puts the filled 5f levels of plutonium too high and the empty ones too low, so the real gap may be much wider than r²SCAN's, as it was by 1.5 to 2 eV in our tests of three dioxides.", "With spin–orbit coupling a gap in r²SCAN is usually too narrow, so it needn't be nearer the real one than the gap without.", "r²SCAN can choose the wrong magnetic order, or give one to a crystal that really has none."], "caution": "The crystal's structure or ground state is in some doubt; see the notes after the results.", "values": {"sites": {"Pa": {"Vzz_1e21_V_per_m2": null}, "Pu": {"Vzz_1e21_V_per_m2": null}, "O1": {"Vzz_1e21_V_per_m2": 3.34, "asymmetry": 0.0, "Vzz_axis": "along c (towards a neighbouring Pa)", "isotope": "17O", "quadrupole_coupling_size_MHz": 2.06, "highest_NQR_line_MHz": 0.619}, "O2": {"Vzz_1e21_V_per_m2": 5.93, "asymmetry": 0.19, "Vzz_axis": "at right angles to c (towards a neighbouring Pu)", "isotope": "17O", "quadrupole_coupling_size_MHz": 3.67, "highest_NQR_line_MHz": 1.09}}}, "structure": {"cell": {"a": 5.867, "c": 8.359}, "sites": [["Pa", "2a", 0, 0, 0], ["Pu", "2b", 0, 0, 0.5], ["O", "4e", 0, 0, 0.2345], ["O", "8h", 0.2363, 0.3129, 0]], "relaxed_in": "r²SCAN", "starting_structure": "a calculated one from the Alexandria database"}, "ground_state": {"method": "r²SCAN", "program": "dft", "energy_above_hull_meV_per_atom": 129, "magnetic_order": "antiferromagnetic"}, "notes_on_the_results": {"notes": ["In 10²¹ V/m², Vzz comes out as −15.9 (asymmetry 0.00) at Pa and −55.8 (asymmetry 0.00) at Pu. That isn't given as a value, since the f shell may be partly filled, and this calculation can't be relied on for which of its orbitals are filled.", "By Löwdin's projections, O1's p orbital along the axis of Vzz holds 1.47 electrons, and the two across it 1.60 each on average; O2's p orbital along the axis of Vzz holds 1.42 electrons, and the two across it 1.58 each on average. These counts move charge from anions to cations, so they compare only between sites with like neighbours, and to about 0.03 electron. In our tests an imbalance of under 0.2 electron followed the gradient poorly.", "The remaining notes are on the crystal's structure and ground state.", "The ground state's moments on plutonium are the spins alone, without the orbital moments that spin–orbit coupling brings. The real moments on plutonium, and their order, may be quite different, or they may vanish."]}, "run_times": {"this_property": ["r²SCAN single point with electric field gradients (16 atoms, 256 k-points, spin-polarised): 2.2 min on 16 vCPUs (Intel Xeon).", "r²SCAN single point (16 atoms, 256 k-points, spin-polarised): 2.8 min on 16 vCPUs (Intel Xeon).", "Together these used 80 vCPU-minutes."]}}